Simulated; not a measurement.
{"formula": "BaCuAuP", "space_group": "P4/nmm", "property": "electric field gradients and quadrupole couplings", "method": {"name": "r²SCAN", "program": "dft", "known_error": "These runs use's own PAW data, which differ from the ground state's."}, "notes": ["The gradients are for atoms at rest. Vzz is the tensor's principal value of largest size. A coupling is the size of eQVzz/h, for the isotope's tabulated quadrupole moment Q (Stone, IAEA, INDC(NDS)-0833, 2021).", "Spin–orbit coupling is left out, which can move the gradients at and beside Au. In our tests it moved some heavy elements' by next to nothing, and Bi's in Bi₂Se₃ by over half."], "caution": "Some of these results are doubtful; see the notes after them.", "structure": {"origin_choice": 2, "cell": {"a": 3.961, "c": 11.404}, "sites": [["Ba", "2c", 0.25, 0.25, 0.2521], ["Cu", "2a", 0.75, 0.25, 0], ["Au", "2b", 0.75, 0.25, 0.5], ["P", "2c", 0.25, 0.25, 0.8863]], "relaxed_in": "r²SCAN", "starting_structure": "a calculated one from the Alexandria database"}, "values": {"sites": {"Ba": {"Vzz_1e21_V_per_m2": -6.98, "asymmetry": 0.0, "isotope": "137Ba", "quadrupole_coupling_size_MHz": 39.8, "highest_NQR_line_MHz": 19.9}, "Cu": {"Vzz_1e21_V_per_m2": 1.52, "asymmetry": 0.0, "isotope": "63Cu", "quadrupole_coupling_size_MHz": 8.11, "highest_NQR_line_MHz": 4.05}, "Au": {"Vzz_1e21_V_per_m2": 42.3, "asymmetry": 0.0, "Vzz_axis": "along c", "isotope": "197Au", "quadrupole_coupling_size_MHz": 560, "highest_NQR_line_MHz": 280}, "P": {"Vzz_1e21_V_per_m2": -1.29, "asymmetry": 0.0}}}, "ground_state": {"method": "r²SCAN", "program": "dft", "energy_above_hull_meV_per_atom": 96, "magnetic_order": "none"}, "notes_on_the_results": {"notes": ["By Löwdin's projections in the DFT code, Au's d orbitals hold 9.73 electrons, and dxy + dx²−y² − (dxz + dyz)/2 − dz² is −0.01, with z along the axis of Vzz. These counts move charge from anions to cations, so they compare only between sites with like neighbours, and to about 0.03 electron. A positive imbalance makes Vzz more positive, but uneven p orbitals, which aren't counted, often outweigh it.", "The gradient at Au is less sure than the known error says. Those of linear gold(I) were 11 to 38% too small, and those of square-planar gold(III) up to 1.9 mm/s off, most of all where the measured one is near zero.", "At Ba, Cu and P, a coarser mesh of k-points may change the gradient by up to a quarter, or by 0.04 × 10²¹ V/m² where it is small."]}, "run_times": {"this_property": ["r²SCAN single point with electric field gradients (8 atoms, 2,250 k-points): 1.9 min on 4 vCPUs (Intel Xeon).", "r²SCAN single point with electric field gradients on a coarser k-mesh as a check (8 atoms, 1,024 k-points): 31 s on 4 vCPUs (Intel Xeon).", "r²SCAN single point (8 atoms, 486 k-points): 27 s on 4 vCPUs (Intel Xeon).", "Together these used 12 vCPU-minutes."]}}